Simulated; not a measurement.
{"formula": "Rb3K4AgF8", "space_group": "C2/m", "property": "refractive index and optical absorption", "method": {"name": "r²SCAN by independent particles, moved to HSE06's gap, without excitons, local fields, phonons or spin–orbit coupling", "program": "dft", "known_error": "In our tests on 54 crystals with direct gaps over 1.2 eV, it missed the refractive index measured below the gap by 3% on average, while Abbe numbers were about a quarter too high, and absorption near the edge was often only half the measured."}, "notes": ["The onsets rest on HSE06's gap, which is too narrow in such halides, and leave out excitons, which lower a real edge and so take back part of that error. In our tests on five, that gap lay from 1.5 eV under the measured edge of absorption to 0.3 above it.", "The remaining notes are on the crystal's structure and ground state.", "r²SCAN puts Cu's and Ag's filled d levels too high, so such a compound's gap is typically 1 to 2 eV too narrow, and can close."], "structure": {"cell": {"a": 13.185, "b": 7.591, "c": 7.594, "beta": 124.75}, "sites": [["Rb", "2a", 0, 0, 0], ["Rb", "4e", 0.25, 0.25, 0], ["K", "2c", 0, 0, 0.5], ["K", "2d", 0, 0.5, 0.5], ["K", "4f", 0.25, 0.25, 0.5], ["Ag", "2b", 0, 0.5, 0], ["F", "4i", 0.2444, 0, 0.7339], ["F", "4i", 0.2554, 0, 0.2663], ["F", "8j", 0.005, 0.2673, 0.2479]], "relaxed_in": "r²SCAN", "starting_structure": "a calculated one from the Alexandria database"}, "values": {"refractive_index_at_long_wavelengths": 1.45, "electronic_permittivity": 2.1, "refractive_index_at_589_nm": 1.46, "birefringence_at_long_wavelengths": 0.0, "birefringence_at_589_nm": 0.0, "abbe_number": 80, "onset_of_direct_absorption_at_1_per_μm_eV": 6.92, "onset_above_band_gap_eV": 1.65, "onset_of_direct_absorption_at_10_per_μm_eV": 7.48, "direct_absorption_at_589_nm_per_μm": 0, "efficiency_of_an_ideal_solar_cell_0.5_μm_thick_by_direct_absorption_percent": 0.0}, "ground_state": {"method": "r²SCAN", "program": "dft", "energy_above_hull_meV_per_atom": 32, "magnetic_order": "none"}, "notes_on_the_results": {"notes": ["Every transition is moved up by 1.49 eV, which makes the least direct gap 5.31 eV, as in HSE06. The band gap in HSE06 is 5.27 eV, and without phonons nothing is absorbed between the two. The calculated cell is nearly 4 copies of a smaller one, whose bands it folds together, so the least direct gap here may be an indirect gap of that smaller cell.", "The transition across r²SCAN's least direct gap, at Γ in this cell's folded zone, is forbidden or nearly so: its Kane energy 2|p|²/m is under 0.01 eV. The first transition at that point whose mean Kane energy is 1 eV or more lies 1.67 eV higher.", "Direct absorption that is under 1 per μm, but can still matter in a thick piece, begins at the least direct gap of 5.31 eV.", "Some polarisation reaches 1 per μm at 6.88 eV, and at 6.98 eV all of them do, a spread of 0.09 eV. The first polarisation lies at 9° from c and the last perpendicular to the bc plane, 82° apart.", "Up to 12 eV, the mean ε₂, smoothed by 0.1 eV, has peaks of 1.0 at 8.0 eV, 1.1 at 9.8 eV and 1.2 at 11.8 eV."]}, "run_times": {"this_property": ["HSE06 single point with band energies (16 atoms, 16 k-points, bands at 4 k-points): 12 s on 16 vCPUs (AMD EPYC).", "r²SCAN single point with independent-particle optics (16 atoms, 60 k-points, 130 bands, k·p interpolation between the k-points): 39 s on 4 vCPUs (AMD EPYC).", "r²SCAN single point with independent-particle optics (16 atoms, 60 k-points, 1 k-point for the optics, 33 empty bands): 16 s on 4 vCPUs (AMD EPYC).", "Together these used 6.9 vCPU-minutes."]}}